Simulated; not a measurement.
{"formula": "LaV0.75Pd0.25O3", "space_group": "P2_1/c", "property": "random alloy", "of": {"alloy": "LaV1-xPdxO3", "x": 0.25}, "method": {"name": "r²SCAN+U (U = 1 eV on V) on a special quasirandom cell of 80 atoms, at 0 K and without the entropy of mixing; the gap is HSE06's without spin–orbit coupling, from that cell's highest filled level to its lowest empty one", "program": "The DFT code, and icet 4.0 for the arrangement", "known_error": "In our tests on 44 magnetic insulators of 3d metals, HSE06 missed the measured gap, mostly an edge of absorption, by 0.7 eV on average, and was usually too wide."}, "notes": ["The gap is that of one small arrangement, whose outermost levels may lie on a few atoms, so it can differ in a larger cell.", "In our tests two codes' mixing energies differed by up to 1.3 meV per atom, which here would be 0.03 eV in the interaction parameter.", "HSE06 can hold up the moments of an open d shell, and open a false gap in a compound that is really a metal, or make a real gap far too wide.", "r²SCAN+U can choose the wrong magnetic order for an end member, or give one to a crystal that really has none.", "The cell holds only 4 Pd atoms, so it is a rough stand-in for a random alloy.", "The distances are means over each shared site's 6 nearest atoms.", "Pd is spread evenly over 2 kinds of site, though real atoms may prefer one."], "caution": "Some of these results are doubtful; see the notes after them.", "values": {"band_gap_eV": 0.66, "mixing_energy_meV_per_atom": 0.3, "interaction_parameter_eV_per_shared_site": 0.007, "formation_energy_eV_per_atom": -3.009, "net_spin_moment_μB_per_atom": null, "mean_sizes_of_spin_moments_in_atomic_spheres_μB": {"Pd": 0.62, "V": 1.25}, "density_g_per_cm3": 6.68, "volume_Å3_per_atom": 12.51, "volume_above_vegards_law_percent": 1.2, "mean_nearest_neighbour_distances_Å": {"V–O": 2.0, "Pd–O": 2.19}}, "structure": {"cell": {"a": 5.558, "b": 5.668, "c": 9.694, "beta": 124.98}, "sites": [["La", "4e", 0.2426, 0.0445, 0.7509], [{"V": 0.75, "Pd": 0.25}, "2a", 0, 0, 0], [{"V": 0.75, "Pd": 0.25}, "2d", 0.5, 0, 0.5], ["O", "4e", 0.1576, 0.2098, 0.4541], ["O", "4e", 0.2502, 0.7103, 0.4555], ["O", "4e", 0.3363, 0.0256, 0.2517]], "relaxed_in": "r²SCAN+U", "starting_structure": "one between the relaxed LaVO3 and LaPdO3, both begun in the structure of LaVO3, which is a measured one from the Crystallography Open Database"}, "ground_state": {"method": "r²SCAN+U", "program": "dft", "energy_above_hull_meV_per_atom": 134}, "notes_on_the_results": {"notes": ["Those differ slightly, which adds to the error of any difference between the runs, and can by itself fail a check.", "Among measured and predicted phases the hull is of LaVO3 (Pnma), LaVO4 (I4_1/amd), La11V4O26 (P-1) and Pd, and lies 134 meV per atom below the end members in this structure, from which the mixing energy is taken.", "The cell's spins were started in the antiferromagnetic order that was found for LaVO3, with its ions' orbitals filled as in the end members. No other start was tried, so a lower state may exist, and a real alloy's spins may be disordered. The mixing energy is taken from each end member's own lowest state, which for LaPdO3 has no moments.", "The cell's net moment of 0.10 μB per atom doesn't count as a value, since it depends on how this one arrangement shares the atoms between the two directions of spin.", "The structure is the supercell's average, in LaVO3's symmetry, and the atoms lie up to 0.44 Å from its sites. A learned potential took the relaxation's first steps, and DFT finished it.", "The formation energy is relative to double hcp La, fcc Pd (ferromagnetic in r²SCAN, unlike the real metal; the moments lower that metal by about 10 meV per Pd atom), V's fitted energy and O₂'s fitted energy.", "The LaVO₄ on the hull lies 10 meV per atom below a measured form, which is in space group P2_1/c (COD 2300278)."]}, "run_times": {"this_property": ["r²SCAN+U single point, 10 runs (20 atoms): from 9 s (36 k-points, light settings) to 75 s (36 k-points, spin-polarised) on 4 vCPUs, summing to 5.2 min.", "r²SCAN+U single point, 17 runs (spin-polarised, light settings): from 11 s (20 atoms, 36 k-points) to 28 s (40 atoms, 16 k-points) on 16 vCPUs, summing to 5.8 min.", "r²SCAN+U search for the lowest filling of the orbitals, 3 runs (20 atoms, spin-polarised, light settings): from 95 s (12 k-points) to 5.2 min (18 k-points) on 4 vCPUs, summing to 8.9 min.", "r²SCAN+U relaxation, 4 runs (20 atoms, 36 k-points, spin-polarised): from 51 s (5 steps) to 4.1 min (14 steps) on 4 vCPUs (Intel Xeon), summing to 7.8 min.", "r²SCAN+U relaxation, 2 runs (20 atoms, 150 k-points, spin-polarised, 2 steps): 4 to 8 s each on one H100 GPU.", "r²SCAN+U single point with band energies (20 atoms, 150 k-points, bands at 144 k-points, spin-polarised): 49 s on 16 vCPUs (Intel Xeon).", "r²SCAN+U single point with band energies, 2 runs (20 atoms, 150 k-points, spin-polarised): 47 s (bands at 30 k-points) and 94 s (bands at 52 k-points) on 4 vCPUs.", "The learned potential PET-MAD, first guess at the structure, which DFT may not use (20 atoms): 10 s on 4 vCPUs (AMD EPYC).", "r²SCAN single point, 3 runs (20 atoms): from 16 s (96 k-points, light settings) to 26 s (36 k-points, spin-polarised) on 4 vCPUs (AMD EPYC), summing to 62 s.", "r²SCAN single point, 11 runs (spin-polarised): from 10 s (20 atoms, 96 k-points, light settings) to 42 s (20 atoms, 350 k-points) on 16 vCPUs (AMD EPYC), summing to 4.0 min.", "r²SCAN relaxation, 4 runs (20 atoms): from 11 s (60 k-points, 2 steps) to 74 s (150 k-points, spin-polarised, 6 steps) on 16 vCPUs (AMD EPYC), summing to 2.5 min.", "r²SCAN single point with band energies (20 atoms, 350 k-points, bands at 148 k-points): 14 s on 16 vCPUs (AMD EPYC).", "The learned potential PET-OMat, relaxations of the shaken end members, with the choice of their supercell (80 atoms): 62 s on 4 vCPUs (AMD EPYC).", "icet and the learned potential PET-OMat, search for a special quasirandom structure, and its relaxation to start DFT from (80 atoms): 75 s on 4 vCPUs (AMD EPYC).", "r²SCAN+U relaxation, with its SCF unconverged (80 atoms, 48 k-points, spin-polarised): 28 min on 32 vCPUs (AMD EPYC).", "r²SCAN+U relaxation, unconverged (80 atoms, 48 k-points, spin-polarised, 6 steps): 5.9 h on 32 vCPUs (Intel Xeon).", "r²SCAN+U relaxation, unconverged, 2 runs (80 atoms, 48 k-points, spin-polarised, 6 steps): 35 to 41 min each on 16 vCPUs (AMD EPYC).", "r²SCAN+U relaxation (80 atoms, 48 k-points, spin-polarised, 8 steps): 24 min on 16 vCPUs (AMD EPYC).", "r²SCAN+U single point (80 atoms, 5×5×5 k-mesh, spin-polarised): 18 min on 32 vCPUs (AMD EPYC).", "r²SCAN+U single point with band energies, 2 runs (80 atoms, 5×5×5 k-mesh, spin-polarised): 17 min (bands at 44 k-points) and 20 min (bands at 119 k-points) on 32 vCPUs (AMD EPYC).", "HSE06 single point with band energies (80 atoms, 8 k-points, bands at 2 k-points, spin-polarised): 4.3 h on 32 vCPUs (AMD EPYC).", "PBEsol+U single point, 2 runs (80 atoms, 4 k-points, spin-polarised): 35 to 67 s each on 16 vCPUs (AMD EPYC).", "PBEsol+U search for the lowest filling of the orbitals (80 atoms, 4 k-points, spin-polarised, light settings): 11 min on 16 vCPUs (AMD EPYC).", "HSE06 single point with band energies (80 atoms, 8 k-points, bands at 2 k-points, spin-polarised): 8.2 min on 32 vCPUs (AMD EPYC).", "Together these used 410 vCPU-hours and 13 s of an H100.", "Its runs, timed or not, include those on its pure end members."]}}